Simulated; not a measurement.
{"material": "amorphous Hf₀.₇Sr₀.₃O₁.₇ on 4H-SiC", "family": "amorphous insulators on GaN and silicon carbide", "design": {"channel": "4H-SiC", "host": "Hf", "guest": "Sr", "share": 0.3, "nitrogen": 0}, "what": "one periodic stack of amorphous Hf₀.₇Sr₀.₃O₁.₇ and 4H-SiC(0001), with two interfaces", "formula": "Hf24Sr10C120H24O70Si120", "method": "Quenched from the melt with the learned potential PET-MAD, and partly relaxed in r²SCAN with the channel's inner planes held. The barriers use this stack's line-up, HSE06 edges for the channel, and dielectric-dependent PBE0 edges for the vibrating glass. The channel is two mirrored halves, whose backs are capped with hydrogen and face each other across a gap.", "check_against_measurements": {"summary": "Barriers for holes were compared with 18 photoemission values from three groups, mostly of simple oxides on GaN. A change of insulator within one group's values was 0.63 eV off, against 1.03 eV for predicting no change, but among the metal oxides alone it was hardly better than predicting no change. Barriers for electrons failed the same check (1.6 eV off, no better than no change), and oxynitrides, the interface's own dipole and the other properties are unchecked.", "properties": {"barrier for holes": {"bar": "missed, with an error in a change of 0.63 eV, where 0.5 was allowed and predicting no change gives 1.03", "least_change_taken_as_resolved": "0.65 eV"}}, "failed": {"barrier for electrons": "an error in a change of 1.63 eV, against a bar of 0.50 and 1.60 for predicting no change"}}, "known_limit": "Against 12 measured cases on GaN and SiC, ten of this method's conduction edges were within about 0.8 eV, as often high as low. MgO's was about 3 eV too low, and that of an oxide of Al and Ti 1.5 eV too high. So a change in the barrier for electrons between insulators was no better than predicting none.", "caveats": ["By our own rule, a cell is partly crystallised if its cations' strongest Bragg peak is over half a perfect crystal's. Glassy ones have 0.15 to 0.4 of it, and some lie between.", "The hybrid's gaps of these glasses can miss those of real films by about 2 eV either way. Silica's is 9.9 eV against a measured 8.9 (Afanas'ev and Stesmans, 2000), and MgO's barriers on GaN are 2.3 eV for holes and 0.1 for electrons, against a measured 1.2 and 2.8 (Supardan and colleagues, 2019)."], "against_photoemission": "This very pair wasn't compared. In the check's HfO₂ on 4H-SiC, the insulator's conduction edge over the channel's valence edge is 0.23 eV above one group's measured value, and the barrier for holes is 0.57 eV above one group's measured value. This design may miss by another amount.", "quench_ps": 13.8, "partly_crystallised": false, "strongest_bragg_peak_of_the_cations": 0.313, "barriers_ev": {"electrons": 0.133, "holes": 2.802}, "r2scan_gap_at_one_k_point_ev": 1.913, "largest_force_left_ev_angstrom": 0.265, "structure_from_learned_potential": {"lattice_angstrom": [[9.228, 5.328, 0.0], [-9.228, 5.328, 0.0], [0.0, 0.0, 46.383]], "sites_fractional": [["Si", 0.9967, 0.501, 0.5922], ["Si", 0.1671, 0.8356, 0.5919], ["Si", 0.0027, 0.9999, 0.5912], ["Si", 0.1686, 0.3357, 0.5915], ["Si", 0.3351, 0.6662, 0.5921], ["Si", 0.332, 0.1715, 0.5918], ["Si", 0.5035, 0.5048, 0.5885], ["Si", 0.6701, 0.8362, 0.591], ["Si", 0.4985, 0.0009, 0.5906], ["Si", 0.6638, 0.3315, 0.591], ["Si", 0.8348, 0.6681, 0.5901], ["Si", 0.8364, 0.1672, 0.5913], ["C", 0.1678, 0.6673, 0.5791], ["C", 0.3327, 0.0021, 0.5778], ["C", 0.1649, 0.1682, 0.5774], ["C", 0.3341, 0.5019, 0.5769], ["C", 0.5008, 0.8334, 0.578], ["C", 0.501, 0.3356, 0.577], ["C", 0.6707, 0.6715, 0.5766], ["C", 0.8355, 0.0005, 0.5773], ["C", 0.6676, 0.1666, 0.5778], ["C", 0.8313, 0.4997, 0.5773], ["C", 0.0016, 0.8337, 0.5772], ["C", 0.0013, 0.3364, 0.5782], ["Si", 0.1669, 0.6667, 0.5374], ["Si", 0.3329, 0.0003, 0.537], ["Si", 0.1661, 0.1669, 0.5369], ["Si", 0.3329, 0.5003, 0.5365], ["Si", 0.5, 0.8331, 0.5369], ["Si", 0.5001, 0.3334, 0.5366], ["Si", 0.6677, 0.6679, 0.5362], ["Si", 0.8337, 0.0, 0.5367], ["Si", 0.6668, 0.1666, 0.5369], ["Si", 0.8328, 0.4997, 0.5367], ["Si", 0.0005, 0.8336, 0.5366], ["Si", 0.0002, 0.3339, 0.5371], ["C", 0.1667, 0.5, 0.5231], ["C", 0.3333, 0.8333, 0.5231], ["C", 0.1667, 1.0, 0.5231], ["C", 0.3333, 0.3333, 0.5231], ["C", 0.5, 0.6667, 0.5231], ["C", 0.5, 0.1667, 0.5231], ["C", 0.6667, 0.5, 0.5231], ["C", 0.8333, 0.8333, 0.5231], ["C", 0.6667, 1.0, 0.5231], ["C", 0.8333, 0.3333, 0.5231], ["C", 0.0, 0.6667, 0.5231], ["C", 0.0, 0.1667, 0.5231], ["Si", 0.1667, 0.5, 0.4823], ["Si", 0.3333, 0.8333, 0.4823], ["Si", 0.1667, 1.0, 0.4823], ["Si", 0.3333, 0.3333, 0.4823], ["Si", 0.5, 0.6667, 0.4823], ["Si", 0.5, 0.1667, 0.4823], ["Si", 0.6667, 0.5, 0.4823], ["Si", 0.8333, 0.8333, 0.4823], ["Si", 0.6667, 1.0, 0.4823], ["Si", 0.8333, 0.3333, 0.4823], ["Si", 0.0, 0.6667, 0.4823], ["Si", 0.0, 0.1667, 0.4823], ["C", 0.1667, 0.6667, 0.4687], ["C", 0.3333, 0.0, 0.4687], ["C", 0.1667, 0.1667, 0.4687], ["C", 0.3333, 0.5, 0.4687], ["C", 0.5, 0.8333, 0.4687], ["C", 0.5, 0.3333, 0.4687], ["C", 0.6667, 0.6667, 0.4687], ["C", 0.8333, 0.0, 0.4687], ["C", 0.6667, 0.1667, 0.4687], ["C", 0.8333, 0.5, 0.4687], ["C", 0.0, 0.8333, 0.4687], ["C", 0.0, 0.3333, 0.4687], ["Si", 0.1667, 0.6667, 0.428], ["Si", 0.3333, 0.0, 0.428], ["Si", 0.1667, 0.1667, 0.428], ["Si", 0.3333, 0.5, 0.428], ["Si", 0.5, 0.8333, 0.428], ["Si", 0.5, 0.3333, 0.428], ["Si", 0.6667, 0.6667, 0.428], ["Si", 0.8333, 0.0, 0.428], ["Si", 0.6667, 0.1667, 0.428], ["Si", 0.8333, 0.5, 0.428], ["Si", 0.0, 0.8333, 0.428], ["Si", 0.0, 0.3333, 0.428], ["C", 1.0, 0.5, 0.4145], ["C", 0.1667, 0.8333, 0.4145], ["C", 0.0, 0.0, 0.4145], ["C", 0.1667, 0.3333, 0.4145], ["C", 0.3333, 0.6667, 0.4145], ["C", 0.3333, 0.1667, 0.4145], ["C", 0.5, 0.5, 0.4145], ["C", 0.6667, 0.8333, 0.4145], ["C", 0.5, 1.0, 0.4145], ["C", 0.6667, 0.3333, 0.4145], ["C", 0.8333, 0.6667, 0.4145], ["C", 0.8333, 0.1667, 0.4145], ["Si", 1.0, 0.5, 0.3737], ["Si", 0.1667, 0.8333, 0.3737], ["Si", 0.0, 0.0, 0.3737], ["Si", 0.1667, 0.3333, 0.3737], ["Si", 0.3333, 0.6667, 0.3737], ["Si", 0.3333, 0.1667, 0.3737], ["Si", 0.5, 0.5, 0.3737], ["Si", 0.6667, 0.8333, 0.3737], ["Si", 0.5, 1.0, 0.3737], ["Si", 0.6667, 0.3333, 0.3737], ["Si", 0.8333, 0.6667, 0.3737], ["Si", 0.8333, 0.1667, 0.3737], ["C", 0.1667, 0.6667, 0.3601], ["C", 0.3333, 0.0, 0.3601], ["C", 0.1667, 0.1667, 0.3601], ["C", 0.3333, 0.5, 0.3601], ["C", 0.5, 0.8333, 0.3601], ["C", 0.5, 0.3333, 0.3601], ["C", 0.6667, 0.6667, 0.3601], ["C", 0.8333, 0.0, 0.3601], ["C", 0.6667, 0.1667, 0.3601], ["C", 0.8333, 0.5, 0.3601], ["C", 0.0, 0.8333, 0.3601], ["C", 0.0, 0.3333, 0.3601], ["H", 0.1667, 0.6667, 0.337], ["H", 0.3333, 0.0, 0.337], ["H", 0.1667, 0.1667, 0.337], ["H", 0.3333, 0.5, 0.337], ["H", 0.5, 0.8333, 0.337], ["H", 0.5, 0.3333, 0.337], ["H", 0.6667, 0.6667, 0.337], ["H", 0.8333, 0.0, 0.337], ["H", 0.6667, 0.1667, 0.337], ["H", 0.8333, 0.5, 0.337], ["H", 0.0, 0.8333, 0.337], ["H", 0.0, 0.3333, 0.337], ["Si", 0.0013, 0.5045, 0.9995], ["Si", 0.1692, 0.8385, 0.0013], ["Si", 0.001, 0.0007, 0.0002], ["Si", 0.1621, 0.3299, 0.0005], ["Si", 0.3329, 0.6672, 0.0003], ["Si", 0.3374, 0.1723, 0.9974], ["Si", 0.4951, 0.4993, 0.0001], ["Si", 0.6681, 0.8333, 0.9993], ["Si", 0.4987, 0.9994, 0.9998], ["Si", 0.6707, 0.3342, 0.9981], ["Si", 0.836, 0.6682, 0.9989], ["Si", 0.8274, 0.1625, 0.0], ["C", 0.1679, 0.669, 0.0137], ["C", 0.3355, 0.0044, 0.0133], ["C", 0.1679, 0.167, 0.013], ["C", 0.3294, 0.4987, 0.014], ["C", 0.5012, 0.833, 0.013], ["C", 0.5032, 0.3364, 0.0126], ["C", 0.6671, 0.6664, 0.0121], ["C", 0.8327, 0.9992, 0.0137], ["C", 0.6643, 0.166, 0.0136], ["C", 0.8349, 0.5026, 0.013], ["C", 0.9993, 0.8332, 0.0139], ["C", 0.996, 0.333, 0.0125], ["Si", 0.1668, 0.6669, 0.0543], ["Si", 0.3341, 0.0015, 0.054], ["Si", 0.1674, 0.1668, 0.0539], ["Si", 0.3326, 0.4995, 0.0544], ["Si", 0.5005, 0.8334, 0.0541], ["Si", 0.5006, 0.3336, 0.0535], ["Si", 0.6671, 0.6666, 0.0538], ["Si", 0.833, 0.9998, 0.0542], ["Si", 0.6659, 0.1667, 0.054], ["Si", 0.8334, 0.5006, 0.0539], ["Si", 0.9995, 0.833, 0.0543], ["Si", 0.999, 0.3332, 0.0539], ["C", 0.1667, 0.5, 0.0677], ["C", 0.3333, 0.8333, 0.0677], ["C", 0.1667, 1.0, 0.0677], ["C", 0.3333, 0.3333, 0.0677], ["C", 0.5, 0.6667, 0.0677], ["C", 0.5, 0.1667, 0.0677], ["C", 0.6667, 0.5, 0.0677], ["C", 0.8333, 0.8333, 0.0677], ["C", 0.6667, 1.0, 0.0677], ["C", 0.8333, 0.3333, 0.0677], ["C", 0.0, 0.6667, 0.0677], ["C", 0.0, 0.1667, 0.0677], ["Si", 0.1667, 0.5, 0.1086], ["Si", 0.3333, 0.8333, 0.1086], ["Si", 0.1667, 1.0, 0.1086], ["Si", 0.3333, 0.3333, 0.1086], ["Si", 0.5, 0.6667, 0.1086], ["Si", 0.5, 0.1667, 0.1086], ["Si", 0.6667, 0.5, 0.1086], ["Si", 0.8333, 0.8333, 0.1086], ["Si", 0.6667, 1.0, 0.1086], ["Si", 0.8333, 0.3333, 0.1086], ["Si", 0.0, 0.6667, 0.1086], ["Si", 0.0, 0.1667, 0.1086], ["C", 0.1667, 0.6667, 0.1222], ["C", 0.3333, 0.0, 0.1222], ["C", 0.1667, 0.1667, 0.1222], ["C", 0.3333, 0.5, 0.1222], ["C", 0.5, 0.8333, 0.1222], ["C", 0.5, 0.3333, 0.1222], ["C", 0.6667, 0.6667, 0.1222], ["C", 0.8333, 0.0, 0.1222], ["C", 0.6667, 0.1667, 0.1222], ["C", 0.8333, 0.5, 0.1222], ["C", 0.0, 0.8333, 0.1222], ["C", 0.0, 0.3333, 0.1222], ["Si", 0.1667, 0.6667, 0.1629], ["Si", 0.3333, 0.0, 0.1629], ["Si", 0.1667, 0.1667, 0.1629], ["Si", 0.3333, 0.5, 0.1629], ["Si", 0.5, 0.8333, 0.1629], ["Si", 0.5, 0.3333, 0.1629], ["Si", 0.6667, 0.6667, 0.1629], ["Si", 0.8333, 0.0, 0.1629], ["Si", 0.6667, 0.1667, 0.1629], ["Si", 0.8333, 0.5, 0.1629], ["Si", 0.0, 0.8333, 0.1629], ["Si", 0.0, 0.3333, 0.1629], ["C", 1.0, 0.5, 0.1763], ["C", 0.1667, 0.8333, 0.1763], ["C", 0.0, 0.0, 0.1763], ["C", 0.1667, 0.3333, 0.1763], ["C", 0.3333, 0.6667, 0.1763], ["C", 0.3333, 0.1667, 0.1763], ["C", 0.5, 0.5, 0.1763], ["C", 0.6667, 0.8333, 0.1763], ["C", 0.5, 1.0, 0.1763], ["C", 0.6667, 0.3333, 0.1763], ["C", 0.8333, 0.6667, 0.1763], ["C", 0.8333, 0.1667, 0.1763], ["Si", 1.0, 0.5, 0.2171], ["Si", 0.1667, 0.8333, 0.2171], ["Si", 0.0, 0.0, 0.2171], ["Si", 0.1667, 0.3333, 0.2171], ["Si", 0.3333, 0.6667, 0.2171], ["Si", 0.3333, 0.1667, 0.2171], ["Si", 0.5, 0.5, 0.2171], ["Si", 0.6667, 0.8333, 0.2171], ["Si", 0.5, 1.0, 0.2171], ["Si", 0.6667, 0.3333, 0.2171], ["Si", 0.8333, 0.6667, 0.2171], ["Si", 0.8333, 0.1667, 0.2171], ["C", 0.1667, 0.6667, 0.2307], ["C", 0.3333, 0.0, 0.2307], ["C", 0.1667, 0.1667, 0.2307], ["C", 0.3333, 0.5, 0.2307], ["C", 0.5, 0.8333, 0.2307], ["C", 0.5, 0.3333, 0.2307], ["C", 0.6667, 0.6667, 0.2307], ["C", 0.8333, 0.0, 0.2307], ["C", 0.6667, 0.1667, 0.2307], ["C", 0.8333, 0.5, 0.2307], ["C", 0.0, 0.8333, 0.2307], ["C", 0.0, 0.3333, 0.2307], ["H", 0.1667, 0.6667, 0.2538], ["H", 0.3333, 0.0, 0.2538], ["H", 0.1667, 0.1667, 0.2538], ["H", 0.3333, 0.5, 0.2538], ["H", 0.5, 0.8333, 0.2538], ["H", 0.5, 0.3333, 0.2538], ["H", 0.6667, 0.6667, 0.2538], ["H", 0.8333, 0.0, 0.2538], ["H", 0.6667, 0.1667, 0.2538], ["H", 0.8333, 0.5, 0.2538], ["H", 0.0, 0.8333, 0.2538], ["H", 0.0, 0.3333, 0.2538], ["O", 0.674, 0.2702, 0.6932], ["O", 0.677, 0.8379, 0.963], ["Hf", 0.6551, 0.9932, 0.9378], ["Hf", 0.5113, 0.4888, 0.7705], ["Hf", 0.2154, 0.8377, 0.7136], ["O", 0.5467, 0.8608, 0.8981], ["O", 0.5154, 0.6894, 0.6731], ["Sr", 0.4141, 0.1211, 0.6638], ["O", 0.8325, 0.6697, 0.626], ["O", 0.6906, 0.3396, 0.9637], ["O", 0.7094, 0.6961, 0.9063], ["O", 0.1695, 0.8438, 0.9662], ["O", 0.8442, 0.8278, 0.6722], ["O", 0.0677, 0.6661, 0.6854], ["O", 0.5711, 0.5696, 0.7309], ["O", 0.238, 0.4523, 0.6906], ["Hf", 0.3444, 0.4843, 0.6532], ["O", 0.1563, 0.3312, 0.9648], ["O", 0.0299, 0.2567, 0.8077], ["O", 0.774, 0.5507, 0.6776], ["Sr", 0.1578, 0.5062, 0.7761], ["O", 0.791, 0.1875, 0.8529], ["O", 0.394, 0.2301, 0.7101], ["Hf", 0.0151, 0.7926, 0.6589], ["O", 0.3487, 0.0043, 0.8033], ["O", 0.9343, 0.349, 0.6776], ["O", 0.4234, 0.0499, 0.8667], ["Sr", 0.8979, 0.327, 0.9283], ["O", 0.9549, 0.1201, 0.6908], ["O", 0.0493, 0.7913, 0.7438], ["Hf", 0.7964, 0.121, 0.8131], ["Sr", 0.8908, 0.7151, 0.8681], ["O", 0.1538, 0.9447, 0.686], ["Hf", 0.5017, 0.8564, 0.6548], ["O", 0.4978, 0.4443, 0.6728], ["Hf", 0.6176, 0.7671, 0.8112], ["Hf", 0.8032, 0.1629, 0.7079], ["O", 0.3472, 0.9894, 0.748], ["O", 0.0077, 0.5229, 0.9639], ["O", 0.4201, 0.2835, 0.7946], ["O", 0.6882, 0.6459, 0.7889], ["O", 0.6005, 0.3588, 0.753], ["O", 0.8466, 0.1589, 0.6262], ["O", 0.3498, 0.6653, 0.6285], ["Sr", 0.3403, 0.0193, 0.9297], ["O", 0.388, 0.8719, 0.6878], ["O", 0.7216, 0.9947, 0.7335], ["Hf", 0.1918, 0.2149, 0.7982], ["O", 0.3311, 0.1848, 0.6257], ["O", 0.1481, 0.4504, 0.9093], ["O", 0.832, 0.0142, 0.9159], ["Hf", 0.6027, 0.0409, 0.8713], ["O", 0.4755, 0.5022, 0.9648], ["Hf", 0.6697, 0.6425, 0.6559], ["Sr", 0.2128, 0.3363, 0.8724], ["O", 0.8075, 0.1441, 0.9649], ["O", 0.9828, 0.3411, 0.7331], ["O", 0.1118, 0.0648, 0.7678], ["Sr", 0.6154, 0.457, 0.9328], ["O", 0.6599, 0.3209, 0.6266], ["O", 0.4907, 0.9902, 0.626], ["O", 0.6752, 0.1726, 0.7895], ["O", 0.6436, 0.138, 0.9108], ["O", 0.4513, 0.6564, 0.7836], ["Hf", 0.5001, 0.1667, 0.7742], ["O", 0.9981, 0.9884, 0.6268], ["O", 0.2748, 0.3751, 0.7679], ["O", 0.0663, 0.8578, 0.8134], ["O", 0.6749, 0.8395, 0.6275], ["O", 0.8475, 0.6771, 0.962], ["Hf", 0.8662, 0.0217, 0.6539], ["O", 0.4993, 0.9876, 0.9642], ["O", 0.0122, 0.8426, 0.9137], ["O", 0.2333, 0.7578, 0.9178], ["Hf", 0.5329, 0.6747, 0.8842], ["O", 0.7934, 0.944, 0.7959], ["Sr", 0.4911, 0.7583, 0.7256], ["Hf", 0.2996, 0.4917, 0.942], ["O", 0.5155, 0.5304, 0.6235], ["O", 0.6068, 0.9333, 0.8333], ["Hf", 0.1732, 0.6354, 0.885], ["Hf", 0.5832, 0.3948, 0.7089], ["Sr", 0.835, 0.8461, 0.7503], ["O", 0.3314, 0.6594, 0.9647], ["O", 0.2072, 0.1442, 0.8396], ["Hf", 0.088, 0.4942, 0.7034], ["O", 0.3275, 0.6041, 0.8646], ["O", 0.3478, 0.1825, 0.9629], ["O", 0.9924, 0.9908, 0.9655], ["O", 0.9746, 0.5007, 0.6271], ["Hf", 0.8133, 0.4082, 0.6564], ["Hf", 0.0372, 0.6938, 0.9383], ["Hf", 0.8601, 0.8655, 0.9349], ["O", 0.6852, 0.0111, 0.6738], ["Hf", 0.248, 0.9741, 0.8408], ["O", 0.1508, 0.7752, 0.8593], ["Hf", 0.1627, 0.9123, 0.776], ["Sr", 0.1751, 0.2195, 0.7194], ["O", 0.2214, 0.6587, 0.7322], ["O", 0.6353, 0.6796, 0.8482], ["O", 0.9601, 0.5607, 0.9006], ["O", 0.154, 0.8332, 0.6272], ["O", 0.4177, 0.4819, 0.9061], ["O", 0.1879, 0.3545, 0.6266]]}, "structure_after_r2scan": {"lattice_angstrom": [[9.228, 5.328, 0.0], [-9.228, 5.328, 0.0], [0.0, 0.0, 46.383]], "sites_fractional": [["Si", 0.9949, 0.499, 0.5925], ["Si", 0.1622, 0.8301, 0.5925], ["Si", 0.0006, 0.0024, 0.5909], ["Si", 0.165, 0.3356, 0.5902], ["Si", 0.3349, 0.666, 0.5917], ["Si", 0.3306, 0.171, 0.5915], ["Si", 0.5003, 0.502, 0.5881], ["Si", 0.6701, 0.8338, 0.5905], ["Si", 0.5003, 0.9961, 0.5923], ["Si", 0.6622, 0.3295, 0.5903], ["Si", 0.8328, 0.6645, 0.5891], ["Si", 0.8301, 0.1674, 0.5912], ["C", 0.1653, 0.6652, 0.5791], ["C", 0.3318, 0.0003, 0.5801], ["C", 0.1653, 0.1679, 0.5772], ["C", 0.3327, 0.5009, 0.5766], ["C", 0.5012, 0.8322, 0.5776], ["C", 0.4979, 0.333, 0.5769], ["C", 0.6679, 0.6678, 0.5765], ["C", 0.8338, 0.0017, 0.5776], ["C", 0.6627, 0.1635, 0.5772], ["C", 0.8308, 0.4973, 0.5769], ["C", 0.9998, 0.834, 0.5775], ["C", 0.9978, 0.3347, 0.578], ["Si", 0.1661, 0.666, 0.5374], ["Si", 0.333, 0.0001, 0.5376], ["Si", 0.1664, 0.1668, 0.5366], ["Si", 0.333, 0.5004, 0.5363], ["Si", 0.5005, 0.8333, 0.5368], ["Si", 0.4994, 0.3327, 0.5363], ["Si", 0.6669, 0.6671, 0.536], ["Si", 0.8332, 0.0004, 0.5367], ["Si", 0.6657, 0.1656, 0.5367], ["Si", 0.8332, 0.4991, 0.5365], ["Si", 0.0003, 0.8336, 0.5367], ["Si", 0.9994, 0.3339, 0.5369], ["C", 0.1667, 0.5, 0.5231], ["C", 0.3333, 0.8333, 0.5231], ["C", 0.1667, 1.0, 0.5231], ["C", 0.3333, 0.3333, 0.5231], ["C", 0.5, 0.6667, 0.5231], ["C", 0.5, 0.1667, 0.5231], ["C", 0.6667, 0.5, 0.5231], ["C", 0.8333, 0.8333, 0.5231], ["C", 0.6667, 1.0, 0.5231], ["C", 0.8333, 0.3333, 0.5231], ["C", 0.0, 0.6667, 0.5231], ["C", 0.0, 0.1667, 0.5231], ["Si", 0.1667, 0.5, 0.4823], ["Si", 0.3333, 0.8333, 0.4823], ["Si", 0.1667, 1.0, 0.4823], ["Si", 0.3333, 0.3333, 0.4823], ["Si", 0.5, 0.6667, 0.4823], ["Si", 0.5, 0.1667, 0.4823], ["Si", 0.6667, 0.5, 0.4823], ["Si", 0.8333, 0.8333, 0.4823], ["Si", 0.6667, 1.0, 0.4823], ["Si", 0.8333, 0.3333, 0.4823], ["Si", 0.0, 0.6667, 0.4823], ["Si", 0.0, 0.1667, 0.4823], ["C", 0.1667, 0.6667, 0.4687], ["C", 0.3333, 0.0, 0.4687], ["C", 0.1667, 0.1667, 0.4687], ["C", 0.3333, 0.5, 0.4687], ["C", 0.5, 0.8333, 0.4687], ["C", 0.5, 0.3333, 0.4687], ["C", 0.6667, 0.6667, 0.4687], ["C", 0.8333, 0.0, 0.4687], ["C", 0.6667, 0.1667, 0.4687], ["C", 0.8333, 0.5, 0.4687], ["C", 0.0, 0.8333, 0.4687], ["C", 0.0, 0.3333, 0.4687], ["Si", 0.1667, 0.6667, 0.428], ["Si", 0.3333, 0.0, 0.428], ["Si", 0.1667, 0.1667, 0.428], ["Si", 0.3333, 0.5, 0.428], ["Si", 0.5, 0.8333, 0.428], ["Si", 0.5, 0.3333, 0.428], ["Si", 0.6667, 0.6667, 0.428], ["Si", 0.8333, 0.0, 0.428], ["Si", 0.6667, 0.1667, 0.428], ["Si", 0.8333, 0.5, 0.428], ["Si", 0.0, 0.8333, 0.428], ["Si", 0.0, 0.3333, 0.428], ["C", 1.0, 0.5, 0.4145], ["C", 0.1667, 0.8333, 0.4145], ["C", 0.0, 0.0, 0.4145], ["C", 0.1667, 0.3333, 0.4145], ["C", 0.3333, 0.6667, 0.4145], ["C", 0.3333, 0.1667, 0.4145], ["C", 0.5, 0.5, 0.4145], ["C", 0.6667, 0.8333, 0.4145], ["C", 0.5, 1.0, 0.4145], ["C", 0.6667, 0.3333, 0.4145], ["C", 0.8333, 0.6667, 0.4145], ["C", 0.8333, 0.1667, 0.4145], ["Si", 1.0, 0.5, 0.3737], ["Si", 0.1667, 0.8333, 0.3737], ["Si", 0.0, 0.0, 0.3737], ["Si", 0.1667, 0.3333, 0.3737], ["Si", 0.3333, 0.6667, 0.3737], ["Si", 0.3333, 0.1667, 0.3737], ["Si", 0.5, 0.5, 0.3737], ["Si", 0.6667, 0.8333, 0.3737], ["Si", 0.5, 1.0, 0.3737], ["Si", 0.6667, 0.3333, 0.3737], ["Si", 0.8333, 0.6667, 0.3737], ["Si", 0.8333, 0.1667, 0.3737], ["C", 0.1667, 0.6667, 0.3601], ["C", 0.3333, 0.0, 0.3601], ["C", 0.1667, 0.1667, 0.3601], ["C", 0.3333, 0.5, 0.3601], ["C", 0.5, 0.8333, 0.3601], ["C", 0.5, 0.3333, 0.3601], ["C", 0.6667, 0.6667, 0.3601], ["C", 0.8333, 0.0, 0.3601], ["C", 0.6667, 0.1667, 0.3601], ["C", 0.8333, 0.5, 0.3601], ["C", 0.0, 0.8333, 0.3601], ["C", 0.0, 0.3333, 0.3601], ["H", 0.1667, 0.6667, 0.337], ["H", 0.3333, 0.0, 0.337], ["H", 0.1667, 0.1667, 0.337], ["H", 0.3333, 0.5, 0.337], ["H", 0.5, 0.8333, 0.337], ["H", 0.5, 0.3333, 0.337], ["H", 0.6667, 0.6667, 0.337], ["H", 0.8333, 0.0, 0.337], ["H", 0.6667, 0.1667, 0.337], ["H", 0.8333, 0.5, 0.337], ["H", 0.0, 0.8333, 0.337], ["H", 0.0, 0.3333, 0.337], ["Si", 0.0013, 0.5026, 0.9998], ["Si", 0.1696, 0.8366, 0.0014], ["Si", 0.0022, 0.0007, 0.0004], ["Si", 0.1634, 0.3302, 0.0004], ["Si", 0.3339, 0.6664, 0.0004], ["Si", 0.337, 0.1708, 0.9976], ["Si", 0.4964, 0.498, 0.0003], ["Si", 0.6699, 0.8322, 0.0], ["Si", 0.4992, 0.9987, 0.0007], ["Si", 0.6704, 0.3327, 0.9984], ["Si", 0.8371, 0.6672, 0.9991], ["Si", 0.8281, 0.1616, 0.0008], ["C", 0.1684, 0.6677, 0.0136], ["C", 0.3352, 0.0029, 0.0134], ["C", 0.1685, 0.1671, 0.013], ["C", 0.3308, 0.4983, 0.014], ["C", 0.5021, 0.8321, 0.0132], ["C", 0.503, 0.3348, 0.0127], ["C", 0.668, 0.6651, 0.0123], ["C", 0.8341, 0.9986, 0.014], ["C", 0.6649, 0.1654, 0.0139], ["C", 0.8352, 0.5014, 0.013], ["C", 0.0005, 0.8331, 0.0137], ["C", 0.997, 0.3323, 0.0126], ["Si", 0.1668, 0.6666, 0.0543], ["Si", 0.3339, 0.0012, 0.0541], ["Si", 0.1674, 0.1668, 0.0539], ["Si", 0.3326, 0.4993, 0.0544], ["Si", 0.5005, 0.8331, 0.0542], ["Si", 0.5005, 0.3332, 0.0536], ["Si", 0.6672, 0.6662, 0.0539], ["Si", 0.8332, 0.9996, 0.0544], ["Si", 0.6659, 0.1666, 0.0542], ["Si", 0.8335, 0.5004, 0.0539], ["Si", 0.9997, 0.8329, 0.0543], ["Si", 0.9991, 0.3331, 0.054], ["C", 0.1667, 0.5, 0.0677], ["C", 0.3333, 0.8333, 0.0677], ["C", 0.1667, 1.0, 0.0677], ["C", 0.3333, 0.3333, 0.0677], ["C", 0.5, 0.6667, 0.0677], ["C", 0.5, 0.1667, 0.0677], ["C", 0.6667, 0.5, 0.0677], ["C", 0.8333, 0.8333, 0.0677], ["C", 0.6667, 1.0, 0.0677], ["C", 0.8333, 0.3333, 0.0677], ["C", 0.0, 0.6667, 0.0677], ["C", 0.0, 0.1667, 0.0677], ["Si", 0.1667, 0.5, 0.1086], ["Si", 0.3333, 0.8333, 0.1086], ["Si", 0.1667, 1.0, 0.1086], ["Si", 0.3333, 0.3333, 0.1086], ["Si", 0.5, 0.6667, 0.1086], ["Si", 0.5, 0.1667, 0.1086], ["Si", 0.6667, 0.5, 0.1086], ["Si", 0.8333, 0.8333, 0.1086], ["Si", 0.6667, 1.0, 0.1086], ["Si", 0.8333, 0.3333, 0.1086], ["Si", 0.0, 0.6667, 0.1086], ["Si", 0.0, 0.1667, 0.1086], ["C", 0.1667, 0.6667, 0.1222], ["C", 0.3333, 0.0, 0.1222], ["C", 0.1667, 0.1667, 0.1222], ["C", 0.3333, 0.5, 0.1222], ["C", 0.5, 0.8333, 0.1222], ["C", 0.5, 0.3333, 0.1222], ["C", 0.6667, 0.6667, 0.1222], ["C", 0.8333, 0.0, 0.1222], ["C", 0.6667, 0.1667, 0.1222], ["C", 0.8333, 0.5, 0.1222], ["C", 0.0, 0.8333, 0.1222], ["C", 0.0, 0.3333, 0.1222], ["Si", 0.1667, 0.6667, 0.1629], ["Si", 0.3333, 0.0, 0.1629], ["Si", 0.1667, 0.1667, 0.1629], ["Si", 0.3333, 0.5, 0.1629], ["Si", 0.5, 0.8333, 0.1629], ["Si", 0.5, 0.3333, 0.1629], ["Si", 0.6667, 0.6667, 0.1629], ["Si", 0.8333, 0.0, 0.1629], ["Si", 0.6667, 0.1667, 0.1629], ["Si", 0.8333, 0.5, 0.1629], ["Si", 0.0, 0.8333, 0.1629], ["Si", 0.0, 0.3333, 0.1629], ["C", 1.0, 0.5, 0.1763], ["C", 0.1667, 0.8333, 0.1763], ["C", 0.0, 0.0, 0.1763], ["C", 0.1667, 0.3333, 0.1763], ["C", 0.3333, 0.6667, 0.1763], ["C", 0.3333, 0.1667, 0.1763], ["C", 0.5, 0.5, 0.1763], ["C", 0.6667, 0.8333, 0.1763], ["C", 0.5, 1.0, 0.1763], ["C", 0.6667, 0.3333, 0.1763], ["C", 0.8333, 0.6667, 0.1763], ["C", 0.8333, 0.1667, 0.1763], ["Si", 1.0, 0.5, 0.2171], ["Si", 0.1667, 0.8333, 0.2171], ["Si", 0.0, 0.0, 0.2171], ["Si", 0.1667, 0.3333, 0.2171], ["Si", 0.3333, 0.6667, 0.2171], ["Si", 0.3333, 0.1667, 0.2171], ["Si", 0.5, 0.5, 0.2171], ["Si", 0.6667, 0.8333, 0.2171], ["Si", 0.5, 1.0, 0.2171], ["Si", 0.6667, 0.3333, 0.2171], ["Si", 0.8333, 0.6667, 0.2171], ["Si", 0.8333, 0.1667, 0.2171], ["C", 0.1667, 0.6667, 0.2307], ["C", 0.3333, 0.0, 0.2307], ["C", 0.1667, 0.1667, 0.2307], ["C", 0.3333, 0.5, 0.2307], ["C", 0.5, 0.8333, 0.2307], ["C", 0.5, 0.3333, 0.2307], ["C", 0.6667, 0.6667, 0.2307], ["C", 0.8333, 0.0, 0.2307], ["C", 0.6667, 0.1667, 0.2307], ["C", 0.8333, 0.5, 0.2307], ["C", 0.0, 0.8333, 0.2307], ["C", 0.0, 0.3333, 0.2307], ["H", 0.1667, 0.6667, 0.2538], ["H", 0.3333, 0.0, 0.2538], ["H", 0.1667, 0.1667, 0.2538], ["H", 0.3333, 0.5, 0.2538], ["H", 0.5, 0.8333, 0.2538], ["H", 0.5, 0.3333, 0.2538], ["H", 0.6667, 0.6667, 0.2538], ["H", 0.8333, 0.0, 0.2538], ["H", 0.6667, 0.1667, 0.2538], ["H", 0.8333, 0.5, 0.2538], ["H", 0.0, 0.8333, 0.2538], ["H", 0.0, 0.3333, 0.2538], ["O", 0.6858, 0.2237, 0.6932], ["O", 0.6813, 0.8354, 0.9636], ["Hf", 0.6532, 0.9867, 0.9398], ["Hf", 0.4863, 0.3929, 0.7721], ["Hf", 0.2077, 0.7534, 0.7134], ["O", 0.5441, 0.844, 0.9031], ["O", 0.5401, 0.661, 0.6735], ["Sr", 0.3419, 0.0176, 0.6596], ["O", 0.8305, 0.6583, 0.6245], ["O", 0.6875, 0.336, 0.9639], ["O", 0.7188, 0.702, 0.9058], ["O", 0.1711, 0.8386, 0.9661], ["O", 0.8469, 0.7718, 0.6724], ["O", 0.0809, 0.588, 0.6845], ["O", 0.5406, 0.474, 0.7326], ["O", 0.2425, 0.3624, 0.6872], ["Hf", 0.3364, 0.3616, 0.6496], ["O", 0.1602, 0.3356, 0.9646], ["O", 0.9964, 0.1605, 0.8064], ["O", 0.8007, 0.5065, 0.6722], ["Sr", 0.1453, 0.4303, 0.7735], ["O", 0.7895, 0.144, 0.8511], ["O", 0.3791, 0.1551, 0.7033], ["Hf", 0.9954, 0.6886, 0.6584], ["O", 0.3339, 0.9013, 0.8029], ["O", 0.938, 0.2756, 0.676], ["O", 0.4419, 0.0249, 0.8639], ["Sr", 0.9097, 0.3167, 0.9288], ["O", 0.943, 0.0389, 0.6969], ["O", 0.0532, 0.6936, 0.7485], ["Hf", 0.7783, 0.0334, 0.8157], ["Sr", 0.8905, 0.701, 0.8698], ["O", 0.1238, 0.8451, 0.6881], ["Hf", 0.5039, 0.8138, 0.6539], ["O", 0.5193, 0.3939, 0.6726], ["Hf", 0.6, 0.6712, 0.8119], ["Hf", 0.7998, 0.1089, 0.7087], ["O", 0.334, 0.9232, 0.7466], ["O", 0.0076, 0.5188, 0.964], ["O", 0.3908, 0.1717, 0.7946], ["O", 0.6589, 0.5399, 0.7934], ["O", 0.5721, 0.262, 0.7521], ["O", 0.8237, 0.1749, 0.6262], ["O", 0.3521, 0.6711, 0.6268], ["Sr", 0.3427, 0.0148, 0.9309], ["O", 0.3875, 0.8203, 0.6882], ["O", 0.7013, 0.9405, 0.7342], ["Hf", 0.1552, 0.1171, 0.8002], ["O", 0.328, 0.1921, 0.6275], ["O", 0.1561, 0.4454, 0.9083], ["O", 0.833, 0.0143, 0.9162], ["Hf", 0.6159, 0.0164, 0.8743], ["O", 0.4791, 0.5002, 0.9649], ["Hf", 0.6688, 0.5873, 0.6558], ["Sr", 0.2418, 0.3374, 0.8718], ["O", 0.8077, 0.1411, 0.9657], ["O", 0.9906, 0.2806, 0.7317], ["O", 0.0928, 0.9876, 0.7616], ["Sr", 0.6246, 0.4609, 0.9327], ["O", 0.6573, 0.3207, 0.6254], ["O", 0.4989, 0.9756, 0.6277], ["O", 0.6593, 0.0833, 0.792], ["O", 0.6474, 0.1296, 0.9107], ["O", 0.4287, 0.562, 0.7862], ["Hf", 0.488, 0.0755, 0.7748], ["O", 0.002, 0.0072, 0.6263], ["O", 0.2553, 0.2854, 0.7709], ["O", 0.0855, 0.8962, 0.8118], ["O", 0.681, 0.8309, 0.6267], ["O", 0.8501, 0.6764, 0.9621], ["Hf", 0.8613, 0.9558, 0.6578], ["O", 0.4992, 0.9866, 0.9651], ["O", 0.0163, 0.8401, 0.9141], ["O", 0.2347, 0.7522, 0.917], ["Hf", 0.5428, 0.6732, 0.8824], ["O", 0.7599, 0.8512, 0.7946], ["Sr", 0.4899, 0.6837, 0.724], ["Hf", 0.3087, 0.494, 0.9422], ["O", 0.5049, 0.5069, 0.624], ["O", 0.6274, 0.8581, 0.8441], ["Hf", 0.1755, 0.6255, 0.8851], ["Hf", 0.5674, 0.3136, 0.7084], ["Sr", 0.843, 0.8262, 0.7465], ["O", 0.3339, 0.6585, 0.9648], ["O", 0.2245, 0.1281, 0.8425], ["Hf", 0.1004, 0.4182, 0.6994], ["O", 0.3326, 0.6001, 0.8639], ["O", 0.3452, 0.178, 0.963], ["O", 0.996, 0.9927, 0.9655], ["O", 0.9731, 0.4978, 0.6286], ["Hf", 0.8062, 0.3226, 0.6527], ["Hf", 0.0385, 0.6887, 0.9385], ["Hf", 0.8652, 0.8672, 0.9351], ["O", 0.6949, 0.9786, 0.6734], ["Hf", 0.2668, 0.9537, 0.8395], ["O", 0.1455, 0.7605, 0.8574], ["Hf", 0.1604, 0.8519, 0.7745], ["Sr", 0.1734, 0.1547, 0.7216], ["O", 0.2317, 0.5798, 0.7296], ["O", 0.6181, 0.599, 0.8507], ["O", 0.963, 0.5529, 0.9009], ["O", 0.146, 0.8181, 0.6281], ["O", 0.4295, 0.4863, 0.9063], ["O", 0.1803, 0.3484, 0.6252]]}, "definitions": "The barrier for holes is the channel's valence edge less the insulator's, and that for electrons is the insulator's conduction edge less the channel's. By our own rule, the glass's valence edge passes over one filled level for every 20 anions, which in oxides usually puts it 0.2 to 0.7 eV under the highest, and with nitrogen can put it further. Its conduction edge passes over up to as many empty levels that are spread over fewer than ten atoms.", "run_times": ["r²SCAN and HSE06 on the channel's crystal (8 atoms): 8 s on 16 vCPUs (Intel Xeon).", "melt, quench and vibrations of the glass with PET-MAD, 6 runs (100 atoms): 2,120 to 2,501 s each on 4 vCPUs (AMD EPYC).", "r²SCAN relaxation of the glass in the DFT code, 6 runs (100 atoms): 233 to 700 s each on 16 vCPUs (AMD EPYC, Intel Xeon).", "levels of the glass in the DFT code, once with HSE06 and twice with dielectric-dependent PBE0, 6 runs (100 atoms): 541 to 2,048 s each on 16 vCPUs (AMD EPYC, Intel Xeon).", "melt and quench of the insulator on the channel with PET-MAD, 10 runs (272 atoms): 877 to 4,091 s each on 16 vCPUs (AMD EPYC).", "r²SCAN relaxation of the stack in the DFT code, 10 runs (368 atoms): 272 to 892 s each on 16 vCPUs (AMD EPYC, Intel Xeon)."]}